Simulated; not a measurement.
{"formula": "ZnInAlTe4", "space_group": "I-4", "property": "refractive index and optical absorption", "method": {"name": "r²SCAN+rVV10 by independent particles, moved to HSE06's gap, without excitons, local fields, phonons or spin–orbit coupling", "program": "dft", "known_error": "In our tests on 54 crystals with direct gaps over 1.2 eV, it missed the refractive index measured below the gap by 3% on average, while Abbe numbers were about a quarter too high, and absorption near the edge was often only half the measured."}, "notes": ["If p, d or f levels of Te form a band edge, spin–orbit coupling mixes them, which can shrink the spread between polarisations.", "The onsets share the error of HSE06's gap. In our tests on 150 semiconductors to which it gave 1 to 4 eV, HSE06 missed the measured gap by 0.3 eV on average, and was up to about 1 eV too narrow in ionic ones.", "The remaining notes are on the crystal's structure and ground state.", "The gap in r²SCAN+rVV10 is typically 20 to 30% too narrow, by our tests.", "With spin–orbit coupling a gap in r²SCAN+rVV10 is usually too narrow, so it needn't be nearer the real one than the gap without."], "caution": "Some of these results are doubtful; see the notes after them.", "values": {"refractive_index_at_long_wavelengths": 2.84, "electronic_permittivity": 8.09, "refractive_index_at_589_nm": 3.29, "refractive_index_at_589_nm_by_polarisation": {"across c": 3.34, "along c": 3.18}, "birefringence_at_long_wavelengths": 0.067, "birefringence_at_589_nm": 0.165, "abbe_number": null, "onset_of_direct_absorption_at_1_per_μm_eV": 2.21, "onset_above_band_gap_eV": 0.32, "onset_of_direct_absorption_at_10_per_μm_eV": 2.64, "direct_absorption_at_589_nm_per_μm": 0, "efficiency_of_an_ideal_solar_cell_0.5_μm_thick_by_direct_absorption_percent": 14.9}, "structure": {"cell": {"a": 6.027, "c": 12.259}, "sites": [["Zn", "2a", 0, 0, 0], ["In", "2c", 0, 0.5, 0.25], ["Al", "2b", 0, 0, 0.5], ["Te", "8g", 0.2211, 0.2749, 0.627]], "relaxed_in": "r²SCAN+rVV10", "starting_structure": "a calculated one from the Open Quantum Materials Database"}, "ground_state": {"method": "r²SCAN+rVV10", "program": "dft", "energy_above_hull_meV_per_atom": 1, "magnetic_order": "none"}, "notes_on_the_results": {"notes": ["Every transition is moved up by 0.37 eV, which makes the least direct gap 2.17 eV, as in HSE06. The band gap in HSE06 is 1.90 eV, and without phonons nothing is absorbed between the two.", "The transition across r²SCAN+rVV10's least direct gap, at Γ, is allowed: its Kane energy 2|p|²/m is 5.17 eV, as a mean over polarisations (7.8 across c and 0.00 along c). That is summed over the 2 transitions within about 0.03 eV of the lowest. Another strong transition lies only 0.05 eV higher, and isn't counted.", "Some polarisation reaches 1 per μm at 2.20 eV, and at 2.28 eV all of them do, a spread of 0.08 eV. By axis, it is first reached at 2.20 eV across c and 2.28 eV along c.", "Up to 9 eV, the mean ε₂, smoothed, has peaks of 7.8 at 3.0 eV and 15 at 5.0 eV.", "The mean index rises by 0.5674 from 656 to 486 nm, for an Abbe number of 4.0, which doesn't count, since the crystal absorbs at or near those wavelengths.", "Sunlight (AM1.5G) offers 17.1 mA/cm² above the band gap of 1.90 eV, of which a film 500 nm thick on a mirror, with no reflection at its front, absorbs 10.2 by direct transitions. With only the radiative loss of a perfect absorber with that gap, a film's efficiency would be 14.9%.", "Spin–orbit coupling, which is left out, narrows the least direct gap by 0.30 eV, and may move the onsets by as much. The absorption at 589 nm could then be much stronger."]}, "run_times": {"this_property": ["HSE06 single point with band energies (7 atoms, 75 k-points, bands at 5 k-points): 32 s on 16 vCPUs (AMD EPYC).", "r²SCAN+rVV10 single point with independent-particle optics, 2 runs (7 atoms, 75 k-points): 39 s (1 k-point for the optics, 15 empty bands) and 2.3 min (40 empty bands) on 4 vCPUs (AMD EPYC).", "Together these used 20 vCPU-minutes."]}}